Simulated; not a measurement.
{"formula": "CaYbI4", "space_group": "P2/m", "property": "refractive index and optical absorption", "method": {"name": "r²SCAN with spin–orbit coupling, by independent particles, with the shift that would give HSE06's gap without the coupling, and without excitons, local fields or phonons", "program": "dft", "known_error": "We have no test on compounds of ytterbium, and in our tests on 54 other crystals with direct gaps over 1.2 eV, it missed the refractive index measured below the gap by 3% on average."}, "notes": ["Each transition is smeared by 0.1 eV, which limits how well an onset is placed.", "HSE06 puts ytterbium's filled 4f levels too high, so a gap that starts from them is too narrow, and far too narrow with the coupling.", "The remaining notes are on the crystal's structure and ground state.", "r²SCAN binds trivalent Yb too weakly, by about 0.6 eV for each Yb atom beyond its usual error, and divalent YbCl₂ by 0.4, in our tests against measurement.", "r²SCAN puts ytterbium's filled 4f states too high, so the real gap may be much wider than r²SCAN's.", "The ground state's two gaps alone don't show whether spin–orbit coupling has inverted the bands.", "With spin–orbit coupling a gap in r²SCAN+rVV10 is usually too narrow, unless the bands are inverted, so it needn't be nearer the real one than the gap without."], "caution": "Some of these results are doubtful; see the notes after them.", "values": {"refractive_index_at_long_wavelengths": 1.92, "electronic_permittivity": 3.68, "refractive_index_at_589_nm": 2.01, "refractive_index_at_589_nm_by_polarisation": {"perpendicular to the ab plane": 1.92, "along a": 2.06, "along b": 2.06}, "birefringence_at_long_wavelengths": 0.077, "birefringence_at_589_nm": 0.139, "abbe_number": null, "onset_of_direct_absorption_at_1_per_μm_eV": 2.52, "onset_above_band_gap_eV": 0.01, "onset_of_direct_absorption_at_10_per_μm_eV": 6.73, "direct_absorption_at_589_nm_per_μm": 0, "efficiency_of_an_ideal_solar_cell_0.5_μm_thick_by_direct_absorption_percent": 11.9}, "structure": {"cell": {"a": 7.688, "b": 4.438, "c": 7.472, "beta": 110.06}, "sites": [["Ca", "1a", 0, 0, 0], ["Yb", "1e", 0.5, 0.5, 0], ["I", "2m", 0.2504, 0, 0.7467], ["I", "2n", 0.2527, 0.5, 0.2535]], "relaxed_in": "r²SCAN+rVV10", "starting_structure": "a calculated one from the Alexandria database"}, "ground_state": {"method": "r²SCAN+rVV10", "program": "dft", "energy_above_hull_meV_per_atom": 2, "magnetic_order": "none"}, "notes_on_the_results": {"notes": ["The shift to HSE06's gap, of 2.18 eV, is probably set by d or f levels. It would then be false for the other transitions, and this spectrum far from the real one.", "Every transition is moved up by 2.18 eV, which without the coupling would make the least direct gap 3.02 eV, as in HSE06. The coupling narrows r²SCAN's least direct gap by 0.50 eV, to 0.35 eV, which the shift makes 2.52 eV. It narrows r²SCAN's band gap by 0.50 eV, and the same change turns the 3.01 eV in HSE06 into 2.51 eV.", "The polarisations' onsets lie close together: their spread, from where one reaches 1 per μm to where all do, is 0.05 eV.", "Up to 10 eV, the mean ε₂, smoothed by 0.1 eV, has peaks of 1.1 at 2.9 eV, 0.51 at 4.9 eV, 4.6 at 7.5 eV and 6.7 at 9.5 eV.", "The mean index rises by 0.2147 from 656 to 486 nm, for an Abbe number of 4.7, which doesn't count, since the crystal absorbs at or near those wavelengths.", "Sunlight (AM1.5G) offers 6.1 mA/cm² above the band gap of 2.51 eV, of which a film 500 nm thick on a mirror, with no reflection at its front, absorbs 5.9. With only the radiative loss of a perfect absorber with that gap, a film's efficiency would be 11.9%. That is as uncertain as the absorption near the edge.", "Without the coupling, by the same functional and shift, absorption would reach 1 per μm at 3.02 eV, which is 0.01 eV above its band gap of 3.01 eV; the index at 589 nm would be 1.95; the Abbe number would be 17.7; a film's efficiency would be 4.1%.", "Local fields would lower the index and the absorption most for light polarised perpendicular to its layers. In our tests on four layered semiconductors, that index less the one within the layers was 0.2 to 0.6 too high, so a large birefringence may be half the real one, and a small one many times too small or of the wrong sign. The shift exceeds the unshifted direct gap with the coupling, so the strength of the absorption near the edge is uncertain. r²SCAN misplaces the f levels of Yb, so the transitions from or to them are unreliable.", "HSE06's own gap with the coupling is 2.40 eV, where this spectrum takes 2.51."]}, "run_times": {"this_property": ["r²SCAN single point, 2 runs (6 atoms): 12 s (45 k-points) and 24 s (168 k-points) on 4 vCPUs (Intel Xeon).", "r²SCAN single point with band energies (6 atoms, 96 k-points, bands at 134 k-points): 11 s on 16 vCPUs (Intel Xeon).", "r²SCAN single point with band energies (6 atoms, 96 k-points, bands at 17 k-points): 19 s on 4 vCPUs (Intel Xeon).", "HSE06 single point with band energies (6 atoms, 54 k-points, bands at 6 k-points): 2.3 min on 16 vCPUs (Intel Xeon).", "r²SCAN+SOC single point with band energies (6 atoms, 54 k-points, with a search for the band edges over many further k-points): 13 s on 16 vCPUs (Intel Xeon).", "r²SCAN+SOC single point with independent-particle optics (6 atoms, 250 k-points, 2,000-point k-mesh for the optics, 102 empty bands): 31 min on 32 vCPUs (Intel Xeon).", "r²SCAN single point with independent-particle optics (6 atoms, 250 k-points, 2,000-point k-mesh for the optics, 102 bands): 79 s on 16 vCPUs (Intel Xeon).", "r²SCAN single point with independent-particle optics (6 atoms, 140 k-points, 70-point k-mesh for the optics, 102 bands, k·p interpolation between the k-points): 77 s on 4 vCPUs (Intel Xeon).", "Together these used 18 vCPU-hours."]}}